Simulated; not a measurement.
{"formula": "RhPS", "space_group": "P2_13", "property": "piezoelectric response", "method": {"name": "r²SCAN, from the Berry phases and stresses of strained cells, the Born charges and the vibrations at Γ, at 0 K", "program": "dft", "known_error": "In our tests of r²SCAN on three crystals like wurtzite, d₃₃ was 2 to 20% from the measured one, and a soft crystal's coefficients, or those whose electrons' and atoms' parts largely cancel, can be much further off."}, "notes": ["The coefficients are the independent ones of one domain, in Voigt's notation, with x along a and y in the plane of a and b. e is for a held strain, and d for a free crystal. Both change sign in the inverted crystal.", "The remaining notes are on the crystal's structure and ground state.", "The gap in r²SCAN is typically 20 to 30% too narrow, by our tests."], "values": {"largest_longitudinal_e_C_per_m2": 0.15, "largest_longitudinal_d_pC_per_N": 0.8, "largest_shear_d_pC_per_N": 1.4, "size_of_hydrostatic_d_pC_per_N": 0.0, "largest_longitudinal_g_mV_m_per_N": 5.0, "largest_thickness_coupling_k2_percent": 0.0, "largest_shear_thickness_coupling_k2_percent": 0.1, "largest_clamped_film_e31f_C_per_m2": 0.16, "largest_harvesting_figure_GPa": 0.16, "e_C_per_m2": {"e14": 0.13}, "d_pC_per_N": {"d14": 1.4}, "elastic_constants_GPa": {"C11": 386, "C12": 67.7, "C44": 93.5}}, "structure": {"cell": {"a": 5.664}, "sites": [["Rh", "4a", 0.0065, 0.0065, 0.0065], ["P", "4a", 0.6097, 0.6097, 0.6097], ["S", "4a", 0.39, 0.39, 0.39]], "relaxed_in": "r²SCAN", "starting_structure": "a calculated one from the Materials Project"}, "ground_state": {"method": "r²SCAN", "program": "dft", "energy_above_hull_meV_per_atom": 17, "magnetic_order": "none"}, "notes_on_the_results": {"notes": ["The longitudinal e is largest in size along [111], at +0.15 C/m². Of that, +0.06 comes from the electrons with the atoms held, and +0.09 from the atoms' shifts, to which the vibration at 381 cm⁻¹ (80% P and 16% Rh, by kinetic energy) gives +0.18.", "A plate's most nearly longitudinal thickness vibration has a coupling k² of under 0.1%, however the plate is cut. A shear thickness vibration's k² is up to 0.1%, with the normal along (x, y, z) = (0.71, 0.00, 0.71). Its motion is along (x, y, z) = (0.00, 1.00, 0.00), with an e of 0.13 C/m² in size and a stiffness at zero field of 93.5 GPa. The static permittivity along that normal is 18.3.", "In a film that its substrate holds in the plane, the transverse coefficient e₃₁,f, which is the charge on its faces for a stretch in the plane, is up to 0.16 C/m² in size, with the film's normal along (x, y, z) = (0.39, 0.39, 0.84). With that normal, e₃₁,f is −0.16 C/m² for a stretch along (x, y, z) = (0.71, −0.71, 0.00), against −0.03 for one across that. Of the −0.16, −0.06 comes from the electrons with the atoms held, and −0.10 from the atoms' shifts, to which the vibration at 381 cm⁻¹ (80% P and 16% Rh, by kinetic energy) gives −0.19. The harvesting figure e₃₁,f²/ε is up to 0.16 GPa, with the normal along (x, y, z) = (0.39, 0.39, 0.84), where the film's relative permittivity is 18.3.", "In size, the largest longitudinal d is 0.8 pC/N, along [111]. The largest voltage coefficient g of a plate with electrodes on its faces, which is d over the free crystal's permittivity, both along its normal, is 5.0 mV m/N, along [111]. The largest shear coefficient of any cut is 1.4 pC/N in size, with the field along [001], and the shear in the plane normal to the field. The crystal isn't polar, so an equal pressure on all sides gives no polarisation.", "The remaining notes are on the crystal's structure and ground state.", "The crystal lies 17 meV per atom above another structure of this formula, one from Alexandria in space group Pca2_1."]}, "run_times": {"this_property": ["r²SCAN DFPT Γ-point phonons, permittivity and Born charges with their ground state (12 atoms, 5×5×5 k-mesh, further k-points of its own for the field's response): 28 s on 16 vCPUs (AMD EPYC).", "r²SCAN single point with Berry-phase polarisation, 3 runs (12 atoms, 6×6×6 k-mesh): 15 to 39 s each on 4 vCPUs (Intel Xeon), summing to 88 s.", "Together these used 13 vCPU-minutes."]}}